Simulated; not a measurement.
{"formula": "CaZnGe2O6", "space_group": "C2/c", "property": "orbital make-up of the electronic states", "method": {"name": "r²SCAN, with Löwdin's projections of the states", "program": "our DFT code", "known_error": "In our tests on 61 crystals, our DFT code and VASP agreed within 0.05 eV on a centre and 1 point on a share nine times in ten, but another choice of orbitals often changes a share by 10 to 60% of itself, and typically moves a centre by 0.1 eV, or by 0.3 for an early metal's d and 0.7 for a metal's p."}, "notes": ["Our DFT code projects the states on free atoms' orbitals, made orthogonal by Löwdin's method, and our own script averages over energy, so counts and shares are approximate.", "A shell's centre is the mean energy of the middle 80% of its filled states, over all its element's atoms, and its marks are the means around their 10% and 90% points. Its count includes its share of the bonds, so a formally empty shell has one too.", "What a shell has below the lowest energy that is counted, as in the 2s bands of N, O and F, is left out, so its count can be short.", "In our tests against measurement (in arXiv:1505.05245 and arXiv:2007.11150), r²SCAN put the d states of Zn and Cd 1.6 to 3.2 eV too high.", "Energies are from the valence-band top, and states are counted down to −12 eV, or −17 for Zn 3d and Ge 4s. A shell may have gaps between its marks, so its centre is a mean and needn't be a level. Weight in a distant band can pull a mark far out, and the centre too.", "The shares of the highest filled and the lowest empty state are means over any states that are degenerate with them. Those within 0.3 eV can differ, since a flatter band nearby can outweigh that state.", "The empty d shell of Ca is projected on for the shares, and not for the counts.", "The d shell of Ca is wide enough to take in part of the neighbours' states, so its weight in the filled states can be too high.", "The remaining notes are on the crystal's structure and ground state.", "The gap in r²SCAN is typically 20 to 30% too narrow, by our tests."], "caution": "Some of these results are doubtful; see the notes after them.", "structure": {"cell": {"a": 10.172, "b": 8.956, "c": 5.434, "beta": 105.24}, "sites": [["Ca", "4e", 0, 0.1957, 0.25], ["Zn", "4e", 0, 0.5915, 0.25], ["Ge", "8f", 0.2157, 0.0985, 0.7734], ["O", "8f", 0.1085, 0.4076, 0.1342], ["O", "8f", 0.1371, 0.2629, 0.6562], ["O", "8f", 0.1413, 0.0297, 0.0158]], "relaxed_in": "r²SCAN", "starting_structure": "a measured one from the Crystallography Open Database"}, "values": {"filled_shells": {"Zn 3d": {"electrons_per_atom": 9.9, "centre_eV": -3.65, "lower_mark_eV": -4.8, "upper_mark_eV": -1.5}, "Ge 4s": {"electrons_per_atom": 0.5, "centre_eV": -7.42, "lower_mark_eV": -8.7, "upper_mark_eV": -4.4}, "Ge 4p": {"electrons_per_atom": 1.0, "centre_eV": -4.35, "lower_mark_eV": -6.2, "upper_mark_eV": -1.8}, "O 2p": {"electrons_per_atom": 5.1, "centre_eV": -2.64, "lower_mark_eV": -5.9, "upper_mark_eV": -0.6}}, "shares_within_0.3_eV_of_the_valence_band_top_percent": {"O 2p": 78, "Zn 3d": 18, "Ge 4p": 1, "Ca 3d": 1, "the rest": 2}, "shares_within_0.3_eV_of_the_conduction_band_bottom_percent": {"Ge 4s": 24, "O 2p": 14, "the rest": 62}, "shares_of_the_highest_filled_state_percent": {"O 2p": 82, "Zn 3d": 14, "Ge 4p": 1, "the rest": 2}, "shares_of_the_lowest_empty_state_percent": {"Ge 4s": 23, "O 2p": 10, "the rest": 66}}, "ground_state": {"method": "r²SCAN", "program": "our DFT code", "energy_above_hull_meV_per_atom": 10, "magnetic_order": "none"}, "notes_on_the_results": {"notes": ["The rest of the states lies in shells that aren't named, such as most elements' outer s, or in no orbital, as between the atoms. At the conduction-band bottom it is so large that the named shells are a poor description. Most metals' empty p shells aren't projected on, so their neighbours' counts and shares take in part of that weight."]}, "run_times": {"this_property": ["Our DFT code, r²SCAN single point with density of states, 2 runs (20 atoms, 80 k-points, 891-point k-mesh for the density of states): 23 to 24 s each on 16 vCPUs (AMD EPYC).", "Of these, the runs added for the analysis of the shells used 6.1 vCPU-minutes.", "Of these, the runs added for the analysis of the band edges used 6.4 vCPU-minutes."]}}